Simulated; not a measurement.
{"formula": "Y3InS6", "space_group": "Pnnm", "property": "lattice thermal conductivity", "of": {"temperature_K": 300}, "method": {"name": "the phonons' Boltzmann equation with three-phonon, four-phonon and isotope scattering, and wave-like tunnelling between branches, on forces from r²SCAN", "program": "The DFT code, phono3py 4.13 and FourPhonon 1.3, with our own scripts for the force constants", "known_error": "In our test of r²SCAN near 300 K on 44 crystals that are bonded in three dimensions, it lay typically 13% above single crystals' measured values and 50% above polycrystals', and one in ten was off by a factor of 2."}, "notes": ["The crystal is taken as perfectly ordered, and any mixing of its elements on one kind of site, as in a solid solution, would usually lower the conductivity, and greatly if their masses differ widely.", "The conductivity is a mean over directions, for the perfect lattice as it is at 0 K, whether or not that survives to this temperature.", "The force constants were fitted to the forces in 36 randomly displaced supercells, with Born charges found by perturbation theory with r²SCAN.", "The strongest bonds set the cubic forces' share, which says little of a loosely held atom.", "The carriers' medians are weighted by the heat that each mode carries, and that of the free path needn't be the product of the other two. These medians follow whichever modes still carry the heat, so more scattering can raise them.", "The carriers' speed along a direction is only its part that way, and the figures that name no direction are of the mean.", "Branches are counted from the lowest at each wavevector.", "The phonons' mesh has 117 wavevectors, and a listed mode's share of the heat is that of all its equivalent wavevectors together. The modes nearest Γ also stand for the longer waves that the mesh misses, so their shares, and those of the lowest frequencies, depend on the mesh.", "Tunnelling between branches is in the conductivity, and is left out of the shares of the heat and of the medians.", "An element's sites are numbered in the order in which the structure lists them.", "Wavevectors q are in the reciprocal axes of the conventional cell.", "The remaining notes are on the crystal's structure and ground state.", "The gap in r²SCAN is typically 20 to 30% too narrow, by our tests."], "values": {"conductivity_W_per_m_K": 1.6, "conductivity_by_axis_W_per_m_K": {"a": 1.0, "b": 1.1, "c": 2.6}, "isotopically_pure_conductivity_W_per_m_K": 1.6, "conductivity_in_100_nm_grains_W_per_m_K": 1.4, "conductivity_by_axis_within_one_100_nm_grain_W_per_m_K": {"a": 0.91, "b": 0.96, "c": 2.3}, "frequency_below_which_heat_is_carried_in_100_nm_grains_cm-1": {"50%": 73, "90%": 166}, "percent_of_heat_by_the_lowest_three_branches_in_100_nm_grains": 33, "lattice_thermal_diffusivity_mm2_per_s": 0.9, "isochoric_heat_capacity_MJ_per_m3_K": 1.78, "heat_carriers": {"median_free_path_nm": 7.6, "median_speed_km_per_s": 2.2, "median_lifetime_ps": 3.5, "percent_of_heat_capacity_that_carries_half_the_heat": 1.2}, "heat_carriers_along_the_best_direction": {"median_speed_km_per_s": 1.8, "median_lifetime_ps": 2.9, "percent_of_heat_capacity_that_carries_half_the_heat": 1.8}, "heat_carriers_along_the_worst_direction": {"median_speed_km_per_s": 1.8, "median_lifetime_ps": 6.5, "percent_of_heat_capacity_that_carries_half_the_heat": 0.22}, "frequency_below_which_heat_is_carried_cm-1": {"50%": 58, "90%": 156}, "percent_of_heat_by_frequency_cm-1": {"0 to 40": 35, "40 to 60": 17, "60 to 80": 11, "80 to 100": 10, "100 to 120": 10, "120 to 140": 6, "140 to 160": 3, "160 to 180": 3, "180 to 200": 1, "over 200": 5}, "percent_of_heat_by_branch": {"1": 16, "2": 19, "3": 7, "4": 5, "5": 2, "6": 2, "7 to 120": 50}, "modes_that_carry_the_most_heat": [{"branch": 3, "at": "q = (0, 0, 1/13)", "equivalent_wavevectors": 2, "frequency_cm-1": 39, "speed_km_per_s": 5.4, "lifetime_ps": 16, "percent_of_heat": 5.3}, {"branch": 2, "at": "q = (0, 1/3, 1/13)", "equivalent_wavevectors": 4, "frequency_cm-1": 30, "speed_km_per_s": 2.9, "lifetime_ps": 26, "percent_of_heat": 4.5}, {"branch": 2, "at": "q = (0, 0, 1/13)", "equivalent_wavevectors": 2, "frequency_cm-1": 20, "speed_km_per_s": 3.1, "lifetime_ps": 32, "percent_of_heat": 3.4}, {"branch": 1, "at": "q = (0, 1/3, 0)", "equivalent_wavevectors": 2, "frequency_cm-1": 20, "speed_km_per_s": 2.9, "lifetime_ps": 22, "percent_of_heat": 2.3}, {"branch": 1, "at": "q = (0, 1/3, 1/13)", "equivalent_wavevectors": 4, "frequency_cm-1": 28, "speed_km_per_s": 2.8, "lifetime_ps": 13, "percent_of_heat": 2.2}, {"branch": 1, "at": "q = (0, 0, 1/13)", "equivalent_wavevectors": 2, "frequency_cm-1": 20, "speed_km_per_s": 3.0, "lifetime_ps": 20, "percent_of_heat": 2.0}, {"branch": 4, "at": "q = (1/3, 0, 0)", "equivalent_wavevectors": 2, "frequency_cm-1": 42, "speed_km_per_s": 4.2, "lifetime_ps": 7.0, "percent_of_heat": 1.9}, {"branch": 2, "at": "q = (1/3, 0, 1/13)", "equivalent_wavevectors": 4, "frequency_cm-1": 32, "speed_km_per_s": 2.9, "lifetime_ps": 10, "percent_of_heat": 1.9}], "heat_capacity_weighted_anharmonic_linewidth_percent_of_frequency": 2.7, "cubic_forces_at_classical_thermal_displacements_percent_of_harmonic": 17, "four_phonon_percent_of_heat_carrying_phonons_scattering": 10, "tunnelling_percent_of_conductivity": 23}, "structure": {"cell": {"a": 13.51, "b": 16.473, "c": 3.847}, "sites": [["Y", "4g", 0.2488, 0.1073, 0], ["Y", "4g", 0.3105, 0.8543, 0], ["Y", "4g", 0.4612, 0.2757, 0], ["In", "2a", 0, 0, 0], ["In", "2c", 0, 0.5, 0], ["S", "4g", 0.1116, 0.8824, 0], ["S", "4g", 0.1126, 0.2539, 0], ["S", "4g", 0.1821, 0.713, 0], ["S", "4g", 0.1919, 0.4796, 0], ["S", "4g", 0.404, 0.5861, 0], ["S", "4g", 0.4805, 0.1047, 0]], "relaxed_in": "r²SCAN", "starting_structure": "a calculated one from the Materials Cloud three-dimensional crystals database, as copied in the data set Massive Atomic Diversity"}, "ground_state": {"method": "r²SCAN", "program": "dft", "energy_above_hull_meV_per_atom": 12, "magnetic_order": "none"}, "notes_on_the_results": {"notes": ["The conductivity would be 9% higher without four-phonon scattering, and 1% lower in the relaxation-time approximation.", "Our own correction for the longest sound waves, which phono3py's mesh samples poorly, gives 11% of the conductivity.", "The grains' walls are taken to scatter every phonon. The conductivity in grains includes 0.38 W/(m K) of tunnelling, which was calculated again with the walls' scattering added to the modes' widths. The values by axis within one grain include tunnelling.", "Tunnelling isn't calculated again for the mean values without four-phonon scattering and with one isotope of each element, but is held at 0.38 W/(m K).", "By the fitted force constants, the lowest optical mode at Γ is 36 cm⁻¹, moving the atoms mostly along c, with 88% of its kinetic energy on In (87% on In1); and the lowest mode of the waves that double the cell, at q = (0, 1/2, 0), is 29 cm⁻¹, moving the atoms mostly along c, with 41% of its kinetic energy on In (34% on In1), 35% on Y (14% on Y1 and 11% on Y3) and 24% on S. Under 40 cm⁻¹ the fit can be off by tens of cm⁻¹, and can hide a weak instability. A mode can be low because its atoms are heavy, so these shares needn't show which atom is held most loosely.", "A separate calculation of its harmonic spectrum, by frozen waves, found no imaginary mode at its own wavevectors."]}, "run_times": {"this_property": ["Drawing of randomly displaced supercells: 4 s on 4 vCPUs (AMD EPYC).", "r²SCAN single point, 40 runs: from 19 s (200 atoms, 1 k-point) to 3.2 min (200 atoms, 2×2×2 k-mesh) on 16 vCPUs, summing to 26 min.", "r²SCAN DFPT permittivity and Born charges with their ground state (40 atoms, 28 k-points, further k-points of its own for the field's response): 2.4 min on 16 vCPUs (AMD EPYC).", "phono3py and FourPhonon, phonon Boltzmann transport with three-phonon scattering and randomly sampled four-phonon processes, after a fit of force constants to given forces (40 atoms, 117 three-phonon q-points): 9.1 min on 16 vCPUs (AMD EPYC).", "Together these used 9.9 vCPU-hours."]}}